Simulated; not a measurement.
{"material": "ZnO with Mn on 4.17% of the cation sites, stress-free", "series": ["ZnO with 2 X on cation sites, in a cell of 48 formula units, stress-free: the element X changes", "ZnO with n Mn on cation sites, in a cell of 48 formula units, stress-free: the number n changes"], "method": "Plane-wave PAW DFT in our DFT code, with static nuclei, in a neutral periodic cell of 48 formula units, Zn46Mn2O48. Structures were searched with the learned potential PET-MAD, which also proposed the steps, and relaxed on r²SCAN+rVV10's forces at the k-point (¼, ¼, ¼). Values in r²SCAN, PBEsol and LDA are each relaxed again in that functional, on its own lattice, and HSE06's are single points on the r²SCAN+rVV10 structures. Energies, gaps and charges are taken on four k-points that include Γ, after a search for lower electronic states, which also tries spin in the main method, and in the others if the gap is narrow. A gap is between the last filled and the first empty level there, a defect's included. The smooth cutoff is centred at 570 eV, or 510 eV in HSE06. The cell's size and c/a are free, and it keeps its hexagonal or cubic shape. The cations are in one fixed quasi-random arrangement. The moments of Mn start high and parallel, and there is no Hubbard U. The search for lower states seldom changes that order, though opposed moments can lie lower, and by unlike amounts in different structures. Coordinations are Hoppe's effective ones, with their weighted bond lengths. The layered structure is the wurtzite's own cell, relaxed with each column's mean buckling held at zero, so it needn't be a minimum. Rock salt and zinc blende have a quasi-random arrangement of their own. Two cells' levels are lined up by the mean electrostatic potential at their O atoms. There is no vibrational, surface or interface energy.", "known_errors": ["The checks against measurements give mean differences, for r²SCAN+rVV10 unless another method is named. Our marks were set beforehand. A value's is in brackets, and changes between compositions or stresses have to be within 50% of their size, with 80% going the right way.", "The lattice constant a, against AlScN and GaScN films: 0.8% off on 13 values (mark 1%); the changes are 31% off; 9 of 9 go the right way. This met our marks.", "The ratio c/a, against AlScN, AlBN, GaScN and ZnMgO films: 0.9% off on 20 values (mark 1.5%); the changes are 33% off; 12 of 12 go the right way. This met our marks.", "The HSE06 gap, against AlScN, AlBN, AlYN and ZnMgO films: 12% off on 13 values (mark 10%); the changes are 39% off; 7 of 8 go the right way. This missed our marks.", "The dopant's share past which rock salt is lower than wurtzite, against where it first appears in films: 33% off on 4 values (mark 25%). This missed our marks. It's 49% against 35 to 40% in AlScN, 37% against 58% in ZnMgO, and 19% against 30% in AlCrN.", "Other dopants weren't checked, nor the effects of vacancies or strain.", "VASP's r²SCAN+rVV10 differs by 1% on 7 energies (of 339 meV per formula unit on average).", "In undoped crystals, on 33 energies (of 350 meV per formula unit on average), the differences from the RPA are 3% for r²SCAN+rVV10, 5% for r²SCAN, 9% for PBEsol, 6% for LDA and 4% for HSE06.", "A doped cell's stress-free phases are searched twice, the second time harder. So a lower form may remain.", "Another quasi-random arrangement of the dopants changed 36 energies between phases by 5% on average, and 27 meV per formula unit at most."], "doubts": ["Some of these results are doubtful; see the notes after them."], "energy_over_the_wurtzite_phase_meV_per_formula_unit": {"layered hexagonal (held flat)": {"r²SCAN+rVV10": 103.6, "r²SCAN": 114.8, "PBEsol": 115.8, "LDA": 118.3, "HSE06": 126.8, "methods_agree_on_the_sign": "yes"}, "rock salt": {"r²SCAN+rVV10": 143.5, "r²SCAN": 197.5, "PBEsol": 214.5, "LDA": 208.4, "HSE06": 253.3, "methods_agree_on_the_sign": "yes"}, "zinc blende": {"r²SCAN+rVV10": 16.8, "r²SCAN": 17.4, "PBEsol": 12.1, "LDA": 11.1, "HSE06": 22.7, "methods_agree_on_the_sign": "yes"}}, "lowest_of_these": {"r²SCAN+rVV10": "wurtzite", "r²SCAN": "wurtzite", "PBEsol": "wurtzite", "LDA": "wurtzite", "HSE06": "wurtzite"}, "changes": {"from": "ZnO, stress-free", "the layered hexagonal (held flat) phase's energy over the wurtzite phase's, in meV per formula unit": {"r²SCAN+rVV10": -4.0, "r²SCAN": -4.0, "PBEsol": -5.9, "LDA": -6.1, "HSE06": -4.4, "methods_agree_on_the_sign": "yes"}, "the rock salt phase's energy over the wurtzite phase's, in meV per formula unit": {"r²SCAN+rVV10": -8.2, "r²SCAN": -8.4, "PBEsol": -9.7, "LDA": -8.3, "HSE06": -10.1, "methods_agree_on_the_sign": "yes"}, "the zinc blende phase's energy over the wurtzite phase's, in meV per formula unit": {"r²SCAN+rVV10": -0.6, "r²SCAN": -0.6, "PBEsol": -1.9, "LDA": -2.1, "HSE06": -0.2, "methods_agree_on_the_sign": "too close to tell"}, "the wurtzite phase's gap, in eV": {"r²SCAN+rVV10": -0.92, "r²SCAN": -0.92, "PBEsol": -0.72, "LDA": -0.81, "HSE06": -0.72, "methods_agree_on_the_sign": "yes"}, "the wurtzite phase's last filled and first empty levels, in eV": {"HSE06": [0.7, -0.02]}}, "phases": {"wurtzite": {"search": "PET-MAD relaxed 51 starts, of which 51 kept this phase, and r²SCAN+rVV10 refined 2.", "r²SCAN+rVV10": {"a_A": 3.231, "c_A": 5.204, "c_over_a": 1.611, "mean_u": 0.3796, "least_and_most_buckling_of_a_column_A": [0.59, 0.63], "volume_per_cation_site_A3": 23.52, "by_element": {"Zn": {"coordination": 4.0, "bond_A": 1.967, "bader_charge_e": 1.29}, "Mn": {"coordination": 4.0, "bond_A": 2.03, "bader_charge_e": 1.43}, "O": {"coordination": 4.0, "bond_A": 1.969, "bader_charge_e": -1.29}}, "moment_muB": 10.0}, "r²SCAN": {"a_A": 3.241, "c_A": 5.22}, "PBEsol": {"a_A": 3.233, "c_A": 5.222}, "LDA": {"a_A": 3.191, "c_A": 5.162}, "gap_eV": {"r²SCAN+rVV10": 0.29, "r²SCAN": 0.34, "PBEsol": 0.0, "LDA": 0.0, "HSE06": 1.85}}, "layered hexagonal (held flat)": {"r²SCAN+rVV10": {"a_A": 3.419, "c_A": 4.447, "c_over_a": 1.301, "mean_u": 0.5, "least_and_most_buckling_of_a_column_A": [0.0, 0.0], "volume_per_cation_site_A3": 22.51, "by_element": {"Zn": {"coordination": 4.4, "bond_A": 2.025, "bader_charge_e": 1.31}, "Mn": {"coordination": 4.7, "bond_A": 2.09, "bader_charge_e": 1.47}, "O": {"coordination": 4.4, "bond_A": 2.027, "bader_charge_e": -1.32}}, "moment_muB": 10.0}, "r²SCAN": {"a_A": 3.426, "c_A": 4.472}, "PBEsol": {"a_A": 3.416, "c_A": 4.487}, "LDA": {"a_A": 3.376, "c_A": 4.423}, "gap_eV": {"r²SCAN+rVV10": 0.01, "r²SCAN": 0.04, "PBEsol": 0.0, "LDA": 0.0, "HSE06": 1.53}, "last_filled_and_first_empty_levels'_shifts_from_the_wurtzite_phase_eV": {"HSE06": [0.37, 0.05]}}, "rock salt": {"search": "PET-MAD relaxed 51 starts, of which 51 kept this phase, and r²SCAN+rVV10 refined 2.", "r²SCAN+rVV10": {"a_A": 4.261, "volume_per_cation_site_A3": 19.34, "by_element": {"Zn": {"coordination": 6.0, "bond_A": 2.128, "bader_charge_e": 1.33}, "Mn": {"coordination": 6.0, "bond_A": 2.172, "bader_charge_e": 1.48}, "O": {"coordination": 6.0, "bond_A": 2.13, "bader_charge_e": -1.34}}, "moment_muB": 10.0}, "r²SCAN": {"a_A": 4.274}, "PBEsol": {"a_A": 4.27}, "LDA": {"a_A": 4.218}, "gap_eV": {"r²SCAN+rVV10": 0.19, "r²SCAN": 0.2, "PBEsol": 0.0, "LDA": 0.0, "HSE06": 1.63}, "last_filled_and_first_empty_levels'_shifts_from_the_wurtzite_phase_eV": {"HSE06": [0.47, 0.25]}}, "zinc blende": {"search": "PET-MAD relaxed 51 starts, of which 51 kept this phase, and r²SCAN+rVV10 refined 2.", "r²SCAN+rVV10": {"a_A": 4.546, "volume_per_cation_site_A3": 23.49, "by_element": {"Zn": {"coordination": 4.0, "bond_A": 1.966, "bader_charge_e": 1.28}, "Mn": {"coordination": 4.0, "bond_A": 2.027, "bader_charge_e": 1.42}, "O": {"coordination": 4.0, "bond_A": 1.968, "bader_charge_e": -1.29}}, "moment_muB": 10.0}, "r²SCAN": {"a_A": 4.56}, "PBEsol": {"a_A": 4.553}, "LDA": {"a_A": 4.496}, "gap_eV": {"r²SCAN+rVV10": 0.22, "r²SCAN": 0.27, "PBEsol": 0.0, "LDA": 0.0, "HSE06": 1.76}, "last_filled_and_first_empty_levels'_shifts_from_the_wurtzite_phase_eV": {"HSE06": [-0.02, -0.11]}}}, "r²SCAN+rVV10_structure_of_the_wurtzite_phase": {"cell_A": [[9.693, 0.0, 0.0], [0.0, 11.192, 0.0], [0.0, 0.0, 10.408]], "fractional_positions": {"Zn": "0.9997 0.0004 0.9999; 0.1660 0.2505 0.9998; 0.0009 0.1669 0.2504; 0.1666 0.4174 0.2500; 0.9992 0.0001 0.5001; 0.1660 0.2519 0.5003; 0.0004 0.1667 0.7497; 0.1668 0.4171 0.7501; 0.9998 0.5000 0.0001; 0.1666 0.7492 0.0000; 0.0006 0.6666 0.2501; 0.1656 0.9158 0.2481; 0.9990 0.4997 0.5000; 0.1655 0.7486 0.4998; 0.0003 0.6663 0.7498; 0.1660 0.9161 0.7517; 0.3330 0.0002 0.0003; 0.5003 0.2501 0.0000; 0.3326 0.1681 0.2486; 0.4996 0.4154 0.2501; 0.5006 0.2513 0.5001; 0.3332 0.1675 0.7517; 0.4995 0.4165 0.7500; 0.3333 0.4999 0.0003; 0.4990 0.7500 0.9983; 0.3326 0.6665 0.2504; 0.5000 0.9175 0.2484; 0.3334 0.5000 0.4996; 0.5002 0.7492 0.5018; 0.3329 0.6664 0.7496; 0.5007 0.9169 0.7517; 0.6671 0.0005 0.0001; 0.8335 0.2496 0.0001; 0.6668 0.1667 0.2500; 0.8341 0.4149 0.2499; 0.6674 0.9999 0.4999; 0.8333 0.2493 0.5000; 0.6666 0.1668 0.7499; 0.8340 0.4159 0.7502; 0.6668 0.4988 0.9983; 0.8343 0.7508 0.9983; 0.8345 0.9181 0.2501; 0.6674 0.4989 0.5020; 0.8339 0.7507 0.5016; 0.6670 0.6665 0.7502; 0.8334 0.9173 0.7497", "Mn": "0.3328 0.0002 0.4994; 0.6671 0.6663 0.2496", "O": "0.0005 0.0012 0.1892; 0.1660 0.2512 0.1893; 0.0004 0.1668 0.4402; 0.1661 0.4181 0.4396; 0.0005 0.0000 0.6898; 0.1669 0.2504 0.6900; 0.0001 0.1668 0.9392; 0.1666 0.4170 0.9397; 0.9996 0.5000 0.1898; 0.1667 0.7492 0.1893; 0.9987 0.6659 0.4398; 0.1616 0.9138 0.4374; 0.0000 0.4998 0.6896; 0.1666 0.7501 0.6896; 0.0002 0.6662 0.9392; 0.1663 0.9162 0.9412; 0.3324 0.0009 0.1906; 0.5003 0.2492 0.1894; 0.3331 0.1722 0.4379; 0.5006 0.4177 0.4398; 0.3332 0.0002 0.6950; 0.4998 0.2499 0.6898; 0.3330 0.1671 0.9411; 0.4993 0.4165 0.9394; 0.3337 0.4999 0.1900; 0.4954 0.7520 0.1874; 0.3334 0.6669 0.4402; 0.5045 0.9139 0.4378; 0.3333 0.5000 0.6893; 0.5000 0.7503 0.6915; 0.3328 0.6661 0.9390; 0.5002 0.9173 0.9410; 0.6673 0.0003 0.1896; 0.8340 0.2487 0.1897; 0.6663 0.1666 0.4399; 0.8331 0.4158 0.4397; 0.6665 0.0002 0.6896; 0.8335 0.2496 0.6895; 0.6667 0.1669 0.9395; 0.8340 0.4160 0.9396; 0.6670 0.4946 0.1876; 0.8383 0.7529 0.1875; 0.6674 0.6658 0.4452; 0.8334 0.9165 0.4397; 0.6670 0.4994 0.6916; 0.8337 0.7503 0.6912; 0.6669 0.6665 0.9405; 0.8333 0.9175 0.9391"}}, "notes_on_the_results": {"doubts": ["In r²SCAN+rVV10 the layered phase has almost no gap, for which these k-points are few."]}, "run_times": ["one phase's search with PET-MAD, and its r²SCAN+rVV10 relaxations in our DFT code, 6 runs (96 atoms): 157 to 344 s each on 8 vCPUs (AMD EPYC 9755, Intel Xeon).", "one route's r²SCAN+rVV10 relaxations and elastic bands in our DFT code, with starts and steps from PET-MAD (96 atoms): 1,375 s on 8 vCPUs (AMD EPYC 9755).", "r²SCAN+rVV10 single points in our DFT code, with a search for lower electronic states and Bader charges (96 atoms): 1,714 s on 8 vCPUs (AMD EPYC 9755).", "the phases, bands and saddle relaxed again in r²SCAN, in our DFT code, with steps from PET-MAD (96 atoms): 722 s on 8 vCPUs (AMD EPYC 9755).", "r²SCAN single points in our DFT code, with a search for lower electronic states (96 atoms): 1,586 s on 8 vCPUs (AMD EPYC 9755).", "the phases, bands and saddle relaxed again in PBEsol, in our DFT code, with steps from PET-MAD (96 atoms): 842 s on 8 vCPUs (AMD EPYC 9755).", "PBEsol single points in our DFT code, with a search for lower electronic states (96 atoms): 1,122 s on 8 vCPUs (AMD EPYC 9755).", "the phases, bands and saddle relaxed again in LDA, in our DFT code, with steps from PET-MAD (96 atoms): 771 s on 8 vCPUs (AMD EPYC 9755).", "LDA single points in our DFT code, with a search for lower electronic states (96 atoms): 919 s on 8 vCPUs (AMD EPYC 9755).", "HSE06 single points in our DFT code, with a search for lower electronic states (96 atoms): 112 s on one H100."]}